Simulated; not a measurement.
{"reaction": "In(Me-amd)3 → In(Me-amd)2 + Me-amd", "what": "Loss of Me-amd from tris(N,N'-dimethylacetamidinato)indium as a radical, in the gas", "ligands": {"Me-amd": "N,N'-dimethylacetamidinato"}, "about": "Each species is calculated as one uncharged molecule in vacuum, in its lowest form found, whatever its form in a real solid, liquid or vapour. Molecules are chosen to fill series, and some have never been made.", "series": ["Loss of Me-amd from M(Me-amd)3 as a radical, in the gas", "Loss of X from InX3 as a radical, in the gas", "Loss of Me-amd from In(Me-amd)Z2 as a radical, in the gas"], "method": {"program": "The DFT code, in Gaussian basis sets, with all electrons and scalar relativity (X2C).", "structures": "Shapes, conformers and spins were searched with the learned potential OrbMol-v2. The lowest few of each spin were then relaxed in PBE0-D3(BJ), which also gave the harmonic vibrations. That used x2c-TZVPPall on C and H, and the energies' basis on other atoms.", "energies": "Single points on those structures, each with a search for lower electronic states, in x2c-TZVPPall (quadruple zeta from K on) with added diffuse functions, and with no counterpoise correction. Open shells are unrestricted, and so is a singlet where that lowers it. Each species has the spin that is lowest in ωB97M-V, which is the main method. ωB97M(2) is a double hybrid.", "thermal_terms": "An ideal gas at 1 bar, of rigid rotors with PBE0-D3(BJ)'s unscaled harmonic vibrations. The entropy of modes under about 100 cm⁻¹ is damped by Grimme's formula. Only one conformer counts, so entropies and free energies of floppy molecules are rough. All the methods share these terms, and the spin–orbit shift.", "charges_and_bond_orders": "Intrinsic charges and spin populations come from the DFT code's own form of intrinsic atomic orbitals, and bond orders are Wiberg–Mayer indices in similar orbitals.", "spin_orbit_coupling": "Its shift is that of self-consistent two-component PBE0, in a triple-zeta basis with spin–orbit core potentials on heavy atoms. A light degenerate radical has its first-order lowering instead, and a free F, Cl or Br atom has its hydride's shift plus that lowering (an atom's from the DFT code's built-in PBE atom)."}, "check_against_measurements": "This reaction counts as unchecked, as the check had too few cases like it. On 36 measured main-group bond enthalpies (nearly all to H, halogens or alkyls, and none of them to Ga or In), ωB97M-V is off by a mean of 10 kJ/mol (3.1%), and passes the marks that were set beforehand.", "check_of_the_search": "Of 139 random reactions that were searched again, with 2.5 times the effort and other random starts, 0 of 263 species and 2 of 32 saddles came out over 4 kJ/mol lower. The largest fall in a barrier was 41 kJ/mol (13%). The reaction enthalpies moved by a mean of 0.1 kJ/mol (0.04%). That leaves out 1 whose repeat hadn't ended.", "products_less_reactants": {"enthalpy_at_298_K_kJ_per_mol": {"ωB97M-V": 326.6, "PBE0-D3(BJ)": 309.1, "r²SCAN-D4": 300.4, "ωB97M(2)": 332.9}, "agreement": "The 4 values agree on its sign. They span 32 kJ/mol, or 10% of ωB97M-V's.", "its_parts_kJ_per_mol": {"ωB97M-V electronic energy": 337.8, "spin–orbit shift": -0.1, "PBE0-D3(BJ) zero-point energy": -9.7, "heating to 298 K": -1.3}, "PBE0-D3(BJ)_entropy_at_298_K_J_per_mol_K": 208, "ωB97M-V_Gibbs_energy_at_1_bar_kJ_per_mol": {"298 K": 265, "500 K": 220, "700 K": 175}, "D3(BJ)_dispersion's_part_of_PBE0's_value_kJ_per_mol": 21.8}, "the_broken_bond_in_PBE0-D3(BJ)": {"ligand": "Me-amd", "binds": "by 2 of its 2 possible donor atoms", "distances_Å": {"In–N": [2.238, 2.243]}, "sum_of_those_bonds'_orders": 0.84, "ligand's_intrinsic_charge_e": -0.36, "ligand's_Bader_charge_e": -0.61, "electronic_energy_to_part_the_unrelaxed_fragments_kJ_per_mol": 349, "their_relaxation_afterwards_kJ_per_mol": {"the rest": -4, "the ligand": -26}}, "ceilings_on_the_rate": {"method": "A rough ceiling, as no path was searched: the equilibrium constant, times the rate at which the two products would rejoin if every collision of hard spheres 5 Å across did so, and at most kT/h. A barrier to rejoining, a change of spin or the need to line up makes the real rate lower, perhaps by powers of ten. It's the forward rate alone, in the high-pressure limit, so a small molecule at a reactor's pressure can be far slower, and a surface far faster. The rates aren't checked against measurements, and an error of 10 kJ/mol changes one 8-fold at 300 °C. The methods share their entropies, whose error can be tenfold too, and isn't in the spread.", "200 °C": {"log10_of_the_rate_per_s": {"ωB97M-V": -15.2, "PBE0-D3(BJ)": -13.3, "r²SCAN-D4": -12.3, "ωB97M(2)": -15.9}, "spread_across_methods_in_powers_of_ten": 3.6, "in_ωB97M-V": {"set_by": "the products' parting", "ΔH_kJ_per_mol": 325, "log10_of_the_prefactor_of_exp(−ΔH/RT)_per_s": 20.6}}, "300 °C": {"log10_of_the_rate_per_s": {"ωB97M-V": -8.9, "PBE0-D3(BJ)": -7.3, "r²SCAN-D4": -6.5, "ωB97M(2)": -9.5}, "spread_across_methods_in_powers_of_ten": 3.0, "in_ωB97M-V": {"set_by": "the products' parting", "ΔH_kJ_per_mol": 324, "log10_of_the_prefactor_of_exp(−ΔH/RT)_per_s": 20.6}}, "400 °C": {"log10_of_the_rate_per_s": {"ωB97M-V": -4.4, "PBE0-D3(BJ)": -3.1, "r²SCAN-D4": -2.4, "ωB97M(2)": -4.9}, "spread_across_methods_in_powers_of_ten": 2.5, "in_ωB97M-V": {"set_by": "the products' parting", "ΔH_kJ_per_mol": 322, "log10_of_the_prefactor_of_exp(−ΔH/RT)_per_s": 20.6}}}, "species": [{"species": "In(Me-amd)3", "name": "tris(N,N'-dimethylacetamidinato)indium", "formula": "C12H27InN6", "spin": "singlet", "starts_relaxed": {"by the learned potential": 32, "by DFT, until clearly higher": 1}, "in_PBE0-D3(BJ)": {"bonds_to_the_centre": [{"ligand": "Me-amd", "count": 3, "binds": "by 2 of its 2 possible donor atoms", "distances_Å": {"In–N": [2.238, 2.243]}, "sum_of_those_bonds'_orders": 0.84, "ligand's_intrinsic_charge_e": -0.36}], "angles_degrees": {"N–In–N": [59, 101, 106, 149, 150]}, "centre's_charge_e": {"intrinsic": 1.09, "Bader": 1.83}, "dipole_moment_D": 0.01, "highest_filled_level_eV": -5.35, "orbital_gap_eV": 5.06, "zero_point_energy_kJ_per_mol": 1028.2, "entropy_at_298_K_J_per_mol_K": 749, "strongest_harmonic_infrared_bands_[cm⁻¹,km/mol]": [[1271, 246], [1437, 203], [1601, 254], [1625, 1123], [2978, 757]], "atoms_Å": "In 0.000 0.000 0.000; C 2.303 0.044 -2.626; N 1.784 -0.281 -1.330; C 2.391 -1.081 -0.476; C 3.733 -1.698 -0.713; N 1.709 -1.299 0.633; C 2.221 -2.087 1.713; H 3.235 0.623 -2.584; H 1.569 0.657 -3.150; H 2.487 -0.839 -3.252; H 3.659 -2.787 -0.668; H 4.426 -1.394 0.075; H 4.153 -1.415 -1.675; H 3.160 -1.693 2.127; H 1.492 -2.091 2.523; H 2.402 -3.134 1.433; C 1.183 3.223 0.635; N 0.432 2.024 0.862; C -0.285 1.802 1.946; C -0.468 2.794 3.050; N -0.848 0.607 1.981; C -1.714 0.193 3.042; H 1.916 3.430 1.425; H 0.550 4.114 0.526; H 1.742 3.112 -0.295; H -0.141 2.365 3.999; H -1.527 3.037 3.159; H 0.084 3.714 2.872; H -2.084 -0.810 2.824; H -2.593 0.841 3.160; H -1.209 0.148 4.017; C -1.836 -2.925 -0.509; N -1.487 -1.544 -0.657; C -2.098 -0.716 -1.482; C -3.279 -1.088 -2.322; N -1.578 0.497 -1.509; C -2.134 1.559 -2.291; H -1.788 -3.487 -1.451; H -1.127 -3.392 0.175; H -2.838 -3.074 -0.085; H -3.057 -0.919 -3.378; H -3.570 -2.127 -2.187; H -4.129 -0.451 -2.070; H -1.554 2.466 -2.117; H -2.106 1.358 -3.371; H -3.176 1.788 -2.028"}}, {"species": "In(Me-amd)2", "name": "bis(N,N'-dimethylacetamidinato)indium", "formula": "C8H18InN4", "spin": "doublet", "⟨S²⟩_in_ωB97M-V": 0.752, "starts_relaxed": {"by the learned potential": 32, "by DFT, until clearly higher": 1}, "in_PBE0-D3(BJ)": {"bonds_to_the_centre": [{"ligand": "Me-amd", "count": 2, "binds": "by 2 of its 2 possible donor atoms", "distances_Å": {"In–N": [2.217, 2.303]}, "sum_of_those_bonds'_orders": 0.92, "ligand's_intrinsic_charge_e": -0.34}], "angles_degrees": {"N–In–N": [59, 97, 98, 110, 141]}, "centre's_charge_e": {"intrinsic": 0.68, "Bader": 1.18}, "centre's_intrinsic_spin_population": 0.78, "dipole_moment_D": 2.17, "highest_filled_level_eV": -4.57, "orbital_gap_eV": 2.73, "zero_point_energy_kJ_per_mol": 684.4, "entropy_at_298_K_J_per_mol_K": 596, "strongest_harmonic_infrared_bands_[cm⁻¹,km/mol]": [[1262, 139], [1435, 204], [1608, 676], [2981, 397], [2988, 103]], "atoms_Å": "In 0.000 0.000 0.000; C -2.272 -1.901 -1.762; N -1.622 -0.695 -1.343; C -1.989 0.517 -1.725; C -3.099 0.780 -2.694; N -1.294 1.494 -1.181; C -1.519 2.870 -1.508; H -3.342 -1.918 -1.519; H -2.169 -2.096 -2.837; H -1.816 -2.742 -1.238; H -3.863 1.405 -2.228; H -2.717 1.331 -3.555; H -3.564 -0.138 -3.045; H -0.813 3.488 -0.951; H -1.369 3.092 -2.573; H -2.528 3.212 -1.240; C 0.051 -3.049 1.872; N -0.193 -1.666 1.587; C -0.692 -0.819 2.460; C -1.108 -1.191 3.849; N -0.815 0.421 2.014; C -1.375 1.480 2.797; H 0.736 -3.203 2.715; H -0.868 -3.612 2.080; H 0.516 -3.511 1.000; H -0.591 -0.562 4.576; H -0.898 -2.234 4.074; H -2.178 -1.015 3.976; H -2.398 1.266 3.136; H -0.778 1.720 3.687; H -1.424 2.383 2.188"}}, {"species": "Me-amd", "name": "the neutral radical of the N,N'-dimethylacetamidinato ligand", "formula": "C4H9N2", "smiles": "C[N]C(C)=NC", "spin": "doublet", "⟨S²⟩_in_ωB97M-V": 0.786}], "run_times": ["search over shapes, conformers and spins, with the learned potential OrbMol-v2, 3 runs (15 to 46 atoms): 58 to 531 s each on 4 vCPUs (AMD EPYC).", "PBE0-D3(BJ) relaxations and vibrations, in the DFT code (46 atoms): 868 s on 32 vCPUs (Intel Xeon).", "single points in four functionals, with PBE0's charges and bond orders, in the DFT code (46 atoms): 575 s on 32 vCPUs (Intel Xeon).", "PBE0-D3(BJ) relaxations and vibrations, in the DFT code (31 atoms): 597 s on 16 vCPUs (AMD EPYC).", "single points in four functionals, with PBE0's charges and bond orders, in the DFT code (31 atoms): 212 s on 16 vCPUs (AMD EPYC).", "PBE0-D3(BJ) relaxations and vibrations, in the DFT code (15 atoms): 69 s on 4 vCPUs (AMD EPYC).", "single points in four functionals, with PBE0's charges and bond orders, in the DFT code (15 atoms): 68 s on 4 vCPUs (AMD EPYC).", "PBE0 single points without and with spin–orbit coupling, in the DFT code, 2 runs (31 to 46 atoms): 52 to 238 s each on 16 vCPUs (AMD EPYC).", "PBE0 single points without and with spin–orbit coupling, in the DFT code (15 atoms): 29 s on 4 vCPUs (AMD EPYC).", "PBE0-D3(BJ) single points of the two unrelaxed fragments, in the DFT code (31 atoms): 27 s on 16 vCPUs (Intel Xeon)."]}